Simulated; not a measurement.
{"formula": "Sr4Pd4O11", "space_group": "Pm", "property": "refractive index and optical absorption", "method": {"name": "r²SCAN by independent particles, moved to HSE06's gap, without excitons, local fields, phonons or spin–orbit coupling", "program": "dft", "known_error": "In our tests on 54 crystals with direct gaps over 1.2 eV, it missed the refractive index measured below the gap by 3% on average, while Abbe numbers were about a quarter too high, and absorption near the edge was often only half the measured."}, "notes": ["The onsets share the error of HSE06's gap. We have no test on such crystals, and in our tests on nine compounds of Pd, Pt or Ir without moments, none an oxide, fluoride or chloride, HSE06 missed the measured gap by 0.3 eV on average, either way.", "Coordinates of k are in the reciprocal axes of the conventional cell."], "caution": "Some of these results are doubtful; see the notes after them.", "structure": {"cell": {"a": 5.531, "b": 7.998, "c": 5.599, "beta": 90.17}, "sites": [["Sr", "1a", 0, 0, 0], ["Sr", "1a", 0.4767, 0, 0.5019], ["Sr", "1b", -0.0009, 0.5, 0.9161], ["Sr", "1b", 0.5148, 0.5, 0.408], ["Pd", "2c", 0.4968, 0.2526, 0.9567], ["Pd", "2c", 0.9938, 0.2527, 0.4589], ["O", "1a", 0.5376, 0, 0.9615], ["O", "1a", 0.9166, 0, 0.4513], ["O", "1b", 0.0797, 0.5, 0.4671], ["O", "2c", 0.1934, 0.2228, 0.7591], ["O", "2c", 0.2945, 0.2249, 0.2581], ["O", "2c", 0.7022, 0.301, 0.6733], ["O", "2c", 0.7871, 0.2984, 0.1639]], "relaxed_in": "r²SCAN", "starting_structure": "a calculated one from the Open Quantum Materials Database"}, "values": {"refractive_index_at_long_wavelengths": 3.72, "electronic_permittivity": 13.8, "refractive_index_at_589_nm": 4.36, "refractive_index_at_589_nm_by_polarisation": {"nearly perpendicular to the ab plane": 4.34, "along b": 4.17, "at 6° from a": 4.58}, "birefringence_at_long_wavelengths": 0.267, "birefringence_at_589_nm": 0.406, "abbe_number": null, "onset_of_direct_absorption_at_1_per_μm_eV": 1.18, "onset_above_band_gap_eV": 0.3, "onset_of_direct_absorption_at_10_per_μm_eV": 1.31, "direct_absorption_at_589_nm_per_μm": 48, "efficiency_of_an_ideal_solar_cell_0.5_μm_thick_by_direct_absorption_percent": 22.6}, "ground_state": {"method": "r²SCAN", "program": "dft", "energy_above_hull_meV_per_atom": 93, "magnetic_order": "none"}, "notes_on_the_results": {"notes": ["Every transition is moved up by 0.76 eV, which makes the least direct gap 1.12 eV, as in HSE06. The band gap in HSE06 is 0.88 eV, and without phonons nothing is absorbed between the two.", "The transition across r²SCAN's least direct gap, at the zone-boundary point k = (0.5, 0, −0.5), is forbidden or nearly so: its Kane energy 2|p|²/m is under 0.01 eV. No transition at that point up to 3.0 eV higher has a mean Kane energy of 1 eV.", "The polarisations' onsets lie close together: their spread, from where one reaches 1 per μm to where all do, is 0.06 eV.", "Up to 8 eV, the mean ε₂, smoothed by 0.1 eV, has peaks of 22 at 2.3 eV and 6.1 at 4.3 eV.", "Light of 589 nm lies above the direct gap, so the index there is the real part of a complex one, which we haven't tested and which can change fast with the wavelength. The mean index doesn't rise from 656 nm to 486, where it is 4.32 and 3.08, so it has no Abbe number.", "Sunlight (AM1.5G) offers 52.1 mA/cm² above the band gap of 0.88 eV, of which a film 500 nm thick on a mirror, with no reflection at its front, absorbs 41.7 by direct transitions. With only the radiative loss of a perfect absorber with that gap, a film's efficiency would be 22.6%. That is as uncertain as the absorption near the edge.", "The shift exceeds the gap that it corrects, so the strength of the absorption near the edge is uncertain.", "The remaining notes are on the crystal's structure and ground state.", "In r²SCAN, a gap as narrow as this crystal's is often half the real one, or less."]}, "run_times": {"this_property": ["HSE06 single point with band energies (19 atoms, 64 k-points, bands at 4 k-points): 52 s on 16 vCPUs (AMD EPYC).", "HSE06 single point (19 atoms, 64 k-points): 43 s on 16 vCPUs (AMD EPYC).", "r²SCAN single point with independent-particle optics (19 atoms, 150 k-points, 75-point k-mesh for the optics, 184 bands, k·p interpolation between the k-points): 47 s on 16 vCPUs (AMD EPYC).", "r²SCAN single point with independent-particle optics (19 atoms, 150 k-points, 1 k-point for the optics, 63 empty bands): 34 s on 16 vCPUs (AMD EPYC).", "Together these used 47 vCPU-minutes."]}}